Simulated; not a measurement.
{"formula": "Zn3Al24O40", "space_group": "Cm", "property": "electric field gradients and quadrupole couplings", "method": {"name": "r²SCAN", "program": "dft", "known_error": "In our tests on 74 crystals, none a known magnet or with a U, 83 quadrupole couplings lay typically 10% from the measured ones, but small ones can be far off, and in four salts with nearly degenerate d orbitals Fe's Mössbauer splittings were mostly 1.6 to 3 times too large."}, "notes": ["The gradients are for atoms at rest. Vzz is the tensor's principal value of largest size. A coupling is the size of eQVzz/h, for the isotope's tabulated quadrupole moment Q (Stone, IAEA, INDC(NDS)-0833, 2021). A site's number counts its element's sites in the structure's order.", "The gradients are those of the magnetic state, whose order, uneven filling of the orbitals or slight distortion can give a site a gradient or an asymmetry that the structure's symmetry forbids. Where it makes a site's atoms differ, the largest is given. An NQR line leaves out the hyperfine field of that order, which would split it.", "The remaining notes are on the crystal's structure and ground state.", "r²SCAN can give a metal moments that are too large, or that the real one lacks, and can choose the wrong order."], "caution": "Some of these results are doubtful; see the notes after them.", "values": {"sites": {"Zn1": {"Vzz_1e21_V_per_m2": 2.69, "asymmetry": 0.09, "isotope": "67Zn", "quadrupole_coupling_size_MHz": 7.94, "highest_NQR_line_MHz": 2.38}, "Zn2": {"Vzz_1e21_V_per_m2": 4.75, "asymmetry": 0.22, "isotope": "67Zn", "quadrupole_coupling_size_MHz": 14.0, "highest_NQR_line_MHz": 4.17}, "Zn3": {"Vzz_1e21_V_per_m2": -3.4, "asymmetry": 0.11, "isotope": "67Zn", "quadrupole_coupling_size_MHz": 10.0, "highest_NQR_line_MHz": 3.0}, "Al1": {"Vzz_1e21_V_per_m2": 1.57, "asymmetry": 0.05, "Vzz_axis": "towards a neighbouring O", "isotope": "27Al", "quadrupole_coupling_size_MHz": 5.57, "highest_NQR_line_MHz": 1.67}, "Al2": {"Vzz_1e21_V_per_m2": 0.91, "asymmetry": 0.93, "Vzz_axis": "at 53° to its shortest bond (to O)", "isotope": "27Al", "quadrupole_coupling_size_MHz": 3.23, "highest_NQR_line_MHz": 0.865}, "Al3": {"Vzz_1e21_V_per_m2": -1.5, "asymmetry": 0.73, "Vzz_axis": "along b", "isotope": "27Al", "quadrupole_coupling_size_MHz": 5.32, "highest_NQR_line_MHz": 1.47}, "Al4": {"Vzz_1e21_V_per_m2": 1.39, "asymmetry": 0.04, "Vzz_axis": "towards a neighbouring O", "isotope": "27Al", "quadrupole_coupling_size_MHz": 4.93, "highest_NQR_line_MHz": 1.48}, "Al5": {"Vzz_1e21_V_per_m2": -0.31, "asymmetry": 0.22, "Vzz_axis": "at 38° to its shortest bond (to O)", "isotope": "27Al", "quadrupole_coupling_size_MHz": 1.11, "highest_NQR_line_MHz": 0.329}, "Al6": {"Vzz_1e21_V_per_m2": -1.51, "asymmetry": 0.08, "Vzz_axis": "towards a neighbouring O", "isotope": "27Al", "quadrupole_coupling_size_MHz": 5.36, "highest_NQR_line_MHz": 1.61}, "Al7": {"Vzz_1e21_V_per_m2": 0.95, "asymmetry": 0.11, "Vzz_axis": "at 25° to its shortest bond (to O)", "isotope": "27Al", "quadrupole_coupling_size_MHz": 3.38, "highest_NQR_line_MHz": 1.01}, "Al8": {"Vzz_1e21_V_per_m2": 1.28, "asymmetry": 0.36, "Vzz_axis": "at 84° to its shortest bond (to O)", "isotope": "27Al", "quadrupole_coupling_size_MHz": 4.52, "highest_NQR_line_MHz": 1.32}, "Al9": {"Vzz_1e21_V_per_m2": 0.11, "asymmetry": 0.11, "Vzz_axis": "at 54° to its shortest bond (to O)", "isotope": "27Al", "quadrupole_coupling_size_MHz": 0.39, "highest_NQR_line_MHz": 0.117}, "Al10": {"Vzz_1e21_V_per_m2": 0.11, "asymmetry": 0.28, "Vzz_axis": "at 28° to its shortest bond (to O)", "isotope": "27Al", "quadrupole_coupling_size_MHz": 0.389, "highest_NQR_line_MHz": 0.115}, "Al11": {"Vzz_1e21_V_per_m2": 2.09, "asymmetry": 0.28, "Vzz_axis": "towards a neighbouring O", "isotope": "27Al", "quadrupole_coupling_size_MHz": 7.43, "highest_NQR_line_MHz": 2.2}, "Al12": {"Vzz_1e21_V_per_m2": 1.47, "asymmetry": 0.03, "Vzz_axis": "at 84° to its shortest bond (to O)", "isotope": "27Al", "quadrupole_coupling_size_MHz": 5.2, "highest_NQR_line_MHz": 1.56}, "Al13": {"Vzz_1e21_V_per_m2": 0.68, "asymmetry": 0.3, "Vzz_axis": "at 85° to its shortest bond (to O)", "isotope": "27Al", "quadrupole_coupling_size_MHz": 2.43, "highest_NQR_line_MHz": 0.716}, "Al14": {"Vzz_1e21_V_per_m2": 2.1, "asymmetry": 0.46, "Vzz_axis": "towards a neighbouring O", "isotope": "27Al", "quadrupole_coupling_size_MHz": 7.46, "highest_NQR_line_MHz": 2.16}, "Al15": {"Vzz_1e21_V_per_m2": 1.82, "asymmetry": 0.65, "Vzz_axis": "towards a neighbouring O", "isotope": "27Al", "quadrupole_coupling_size_MHz": 6.44, "highest_NQR_line_MHz": 1.81}, "Al16": {"Vzz_1e21_V_per_m2": 1.94, "asymmetry": 0.62, "Vzz_axis": "at 86° to its shortest bond (to O)", "isotope": "27Al", "quadrupole_coupling_size_MHz": 6.89, "highest_NQR_line_MHz": 1.94}, "Al17": {"Vzz_1e21_V_per_m2": 1.44, "asymmetry": 0.3, "Vzz_axis": "at 84° to its shortest bond (to O)", "isotope": "27Al", "quadrupole_coupling_size_MHz": 5.1, "highest_NQR_line_MHz": 1.5}, "Al18": {"Vzz_1e21_V_per_m2": -0.96, "asymmetry": 0.69, "Vzz_axis": "at 36° to its shortest bond (to O)", "isotope": "27Al", "quadrupole_coupling_size_MHz": 3.39, "highest_NQR_line_MHz": 0.944}, "Al19": {"Vzz_1e21_V_per_m2": 2.08, "asymmetry": 0.37, "Vzz_axis": "towards a neighbouring O", "isotope": "27Al", "quadrupole_coupling_size_MHz": 7.38, "highest_NQR_line_MHz": 2.16}, "O1": {"Vzz_1e21_V_per_m2": -5.98, "asymmetry": 0.42, "isotope": "17O", "quadrupole_coupling_size_MHz": 3.7, "highest_NQR_line_MHz": 1.08}, "O2": {"Vzz_1e21_V_per_m2": 3.12, "asymmetry": 0.06, "isotope": "17O", "quadrupole_coupling_size_MHz": 1.93, "highest_NQR_line_MHz": 0.579}, "O3": {"Vzz_1e21_V_per_m2": 16.0, "asymmetry": 0.21, "isotope": "17O", "quadrupole_coupling_size_MHz": 9.93, "highest_NQR_line_MHz": 2.95}, "O4": {"Vzz_1e21_V_per_m2": 2.27, "asymmetry": 0.38, "isotope": "17O", "quadrupole_coupling_size_MHz": 1.4, "highest_NQR_line_MHz": 0.41}, "O5": {"Vzz_1e21_V_per_m2": 3.49, "asymmetry": 0.21, "isotope": "17O", "quadrupole_coupling_size_MHz": 2.16, "highest_NQR_line_MHz": 0.643}, "O6": {"Vzz_1e21_V_per_m2": 2.43, "asymmetry": 0.07, "isotope": "17O", "quadrupole_coupling_size_MHz": 1.51, "highest_NQR_line_MHz": 0.452}, "O7": {"Vzz_1e21_V_per_m2": 2.04, "asymmetry": 0.08, "isotope": "17O", "quadrupole_coupling_size_MHz": 1.26, "highest_NQR_line_MHz": 0.378}, "O8": {"Vzz_1e21_V_per_m2": 2.84, "asymmetry": 0.14, "isotope": "17O", "quadrupole_coupling_size_MHz": 1.76, "highest_NQR_line_MHz": 0.525}, "O9": {"Vzz_1e21_V_per_m2": 3.94, "asymmetry": 0.19, "isotope": "17O", "quadrupole_coupling_size_MHz": 2.44, "highest_NQR_line_MHz": 0.727}, "O10": {"Vzz_1e21_V_per_m2": -6.67, "asymmetry": 0.65, "isotope": "17O", "quadrupole_coupling_size_MHz": 4.13, "highest_NQR_line_MHz": 1.16}, "O11": {"Vzz_1e21_V_per_m2": 1.79, "asymmetry": 0.09, "isotope": "17O", "quadrupole_coupling_size_MHz": 1.11, "highest_NQR_line_MHz": 0.333}, "O12": {"Vzz_1e21_V_per_m2": 5.89, "asymmetry": 0.33, "isotope": "17O", "quadrupole_coupling_size_MHz": 3.65, "highest_NQR_line_MHz": 1.07}, "O13": {"Vzz_1e21_V_per_m2": 4.13, "asymmetry": 0.01, "isotope": "17O", "quadrupole_coupling_size_MHz": 2.56, "highest_NQR_line_MHz": 0.767}, "O14": {"Vzz_1e21_V_per_m2": 3.9, "asymmetry": 0.04, "isotope": "17O", "quadrupole_coupling_size_MHz": 2.42, "highest_NQR_line_MHz": 0.724}, "O15": {"Vzz_1e21_V_per_m2": 2.28, "asymmetry": 0.17, "isotope": "17O", "quadrupole_coupling_size_MHz": 1.41, "highest_NQR_line_MHz": 0.421}, "O16": {"Vzz_1e21_V_per_m2": -5.49, "asymmetry": 0.22, "isotope": "17O", "quadrupole_coupling_size_MHz": 3.4, "highest_NQR_line_MHz": 1.01}, "O17": {"Vzz_1e21_V_per_m2": -5.23, "asymmetry": 0.6, "isotope": "17O", "quadrupole_coupling_size_MHz": 3.24, "highest_NQR_line_MHz": 0.915}, "O18": {"Vzz_1e21_V_per_m2": 3.3, "asymmetry": 0.1, "isotope": "17O", "quadrupole_coupling_size_MHz": 2.04, "highest_NQR_line_MHz": 0.612}, "O19": {"Vzz_1e21_V_per_m2": 2.18, "asymmetry": 0.06, "isotope": "17O", "quadrupole_coupling_size_MHz": 1.35, "highest_NQR_line_MHz": 0.404}, "O20": {"Vzz_1e21_V_per_m2": 3.39, "asymmetry": 0.44, "isotope": "17O", "quadrupole_coupling_size_MHz": 2.1, "highest_NQR_line_MHz": 0.608}, "O21": {"Vzz_1e21_V_per_m2": -5.51, "asymmetry": 0.27, "isotope": "17O", "quadrupole_coupling_size_MHz": 3.41, "highest_NQR_line_MHz": 1.01}, "O22": {"Vzz_1e21_V_per_m2": 3.77, "asymmetry": 0.39, "isotope": "17O", "quadrupole_coupling_size_MHz": 2.33, "highest_NQR_line_MHz": 0.681}, "O23": {"Vzz_1e21_V_per_m2": 2.86, "asymmetry": 0.2, "isotope": "17O", "quadrupole_coupling_size_MHz": 1.77, "highest_NQR_line_MHz": 0.528}, "O24": {"Vzz_1e21_V_per_m2": -5.29, "asymmetry": 0.65, "isotope": "17O", "quadrupole_coupling_size_MHz": 3.27, "highest_NQR_line_MHz": 0.918}, "O25": {"Vzz_1e21_V_per_m2": -5.83, "asymmetry": 0.67, "isotope": "17O", "quadrupole_coupling_size_MHz": 3.61, "highest_NQR_line_MHz": 1.01}, "O26": {"Vzz_1e21_V_per_m2": 4.04, "asymmetry": 0.16, "isotope": "17O", "quadrupole_coupling_size_MHz": 2.5, "highest_NQR_line_MHz": 0.746}, "O27": {"Vzz_1e21_V_per_m2": -5.83, "asymmetry": 0.47, "isotope": "17O", "quadrupole_coupling_size_MHz": 3.61, "highest_NQR_line_MHz": 1.04}, "O28": {"Vzz_1e21_V_per_m2": 5.72, "asymmetry": 0.28, "isotope": "17O", "quadrupole_coupling_size_MHz": 3.54, "highest_NQR_line_MHz": 1.05}, "O29": {"Vzz_1e21_V_per_m2": 2.32, "asymmetry": 0.33, "isotope": "17O", "quadrupole_coupling_size_MHz": 1.44, "highest_NQR_line_MHz": 0.423}, "O30": {"Vzz_1e21_V_per_m2": -4.18, "asymmetry": 0.76, "isotope": "17O", "quadrupole_coupling_size_MHz": 2.59, "highest_NQR_line_MHz": 0.711}}}, "structure": {"cell": {"a": 9.741, "b": 5.664, "c": 23.031, "beta": 98.09}, "sites": [["Zn", "2a", 0.0005, 0, -0.0002], ["Zn", "2a", 0.1987, 0, 0.6039], ["Zn", "2a", 0.4011, 0, 0.1989], ["Al", "2a", 0.05, 0, 0.1443], ["Al", "2a", 0.1179, 0, 0.8685], ["Al", "2a", 0.1368, 0, 0.3785], ["Al", "2a", 0.2482, 0, 0.7448], ["Al", "2a", 0.3258, 0, 0.9746], ["Al", "2a", 0.4552, 0, 0.3487], ["Al", "2a", 0.5205, 0, 0.5755], ["Al", "2a", 0.5282, 0, 0.0763], ["Al", "2a", 0.6003, 0, 0.8017], ["Al", "2a", 0.65, 0, 0.9468], ["Al", "2a", 0.7276, 0, 0.6787], ["Al", "2a", 0.7944, 0, 0.4018], ["Al", "2a", 0.8548, 0, 0.5507], ["Al", "2a", 0.9242, 0, 0.2728], ["Al", "4b", 0.069, 0.2583, 0.4725], ["Al", "4b", 0.1771, 0.2539, 0.2721], ["Al", "4b", 0.2764, 0.2517, 0.0762], ["Al", "4b", 0.3755, 0.2579, 0.8686], ["Al", "4b", 0.4751, 0.253, 0.6787], ["O", "2a", 0.0709, 0, 0.7177], ["O", "2a", 0.0791, 0, 0.2277], ["O", "2a", 0.1539, 0, 0.5173], ["O", "2a", 0.196, 0, 0.0258], ["O", "2a", 0.2667, 0, 0.3239], ["O", "2a", 0.2758, 0, 0.8266], ["O", "2a", 0.3735, 0, 0.1168], ["O", "2a", 0.3947, 0, 0.6284], ["O", "2a", 0.4626, 0, 0.922], ["O", "2a", 0.4837, 0, 0.4255], ["O", "2a", 0.5733, 0, 0.7235], ["O", "2a", 0.5897, 0, 0.2335], ["O", "2a", 0.6671, 0, 0.5226], ["O", "2a", 0.677, 0, 0.0264], ["O", "2a", 0.7761, 0, 0.3229], ["O", "2a", 0.7761, 0, 0.8299], ["O", "2a", 0.8722, 0, 0.1163], ["O", "2a", 0.8756, 0, 0.6296], ["O", "2a", 0.9714, 0, 0.9133], ["O", "2a", 0.9808, 0, 0.4245], ["O", "4b", 0.0271, 0.2507, 0.8298], ["O", "4b", 0.033, 0.2291, 0.3227], ["O", "4b", 0.1158, 0.2837, 0.629], ["O", "4b", 0.1243, 0.2524, 0.1165], ["O", "4b", 0.2082, 0.2476, 0.4232], ["O", "4b", 0.2308, 0.2314, 0.9221], ["O", "4b", 0.323, 0.2522, 0.718], ["O", "4b", 0.3255, 0.2651, 0.2337], ["O", "4b", 0.4168, 0.2198, 0.0256], ["O", "4b", 0.4436, 0.2504, 0.5271]], "relaxed_in": "r²SCAN", "starting_structure": "a calculated one from the Materials Project"}, "ground_state": {"method": "r²SCAN", "program": "dft", "energy_above_hull_meV_per_atom": 78, "magnetic_order": "ferromagnetic", "kind_of_order_is_decided_in_this_method": false}, "notes_on_the_results": {"notes": ["By Löwdin's projections, Al11's p orbital along the axis of Vzz holds 0.40 electrons, and the two across it 0.42 each on average; Al14's p orbital along the axis of Vzz holds 0.41 electrons, and the two across it 0.42 each on average; Al19's p orbital along the axis of Vzz holds 0.40 electrons, and the two across it 0.42 each on average. These counts move charge from anions to cations, so they compare only between sites with like neighbours, and to about 0.03 electron. In our tests an imbalance of under 0.2 electron followed the gradient poorly.", "At Zn1, Zn2, Zn3, O1, O2, O3, O4, O5, O6, O7, O8, O9, O10, O11, O12, O13, O14, O15, O16, O17, O18, O19, O20, O21, O22, O23, O24, O25, O26, O27, O28, O29 and O30, a coarser mesh of k-points may change the gradient by up to a quarter, or by 0.04 × 10²¹ V/m² where it is small.", "Where the asymmetry is near 1, Vzz's sign and axis say little.", "The remaining notes are on the crystal's structure and ground state.", "The magnetic order is undecided, since the lowest states are too close to rank with confidence.", "The ground state's Fermi level lies about 0.8 eV below a gap of about 4.3 eV, with 2 holes between them for every 67 atoms. The crystal's carriers and moments are those of holes in its anions' p bands. A functional without exact exchange spreads such holes too far, and so can a hybrid on the same symmetric structure. A real crystal would probably trap them, on single anions or in bonds between two, and not be a magnetic metal."]}, "run_times": {"this_property": ["r²SCAN single point with electric field gradients, 2 runs (67 atoms, spin-polarised): 3.1 min (96 k-points) and 5.7 min (162 k-points) on 16 vCPUs (AMD EPYC).", "r²SCAN single point (67 atoms, 150 k-points, spin-polarised): 6.6 min on 16 vCPUs (AMD EPYC).", "Together these used 4.1 vCPU-hours."]}}